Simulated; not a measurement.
{"formula": "MgZnSe2", "space_group": "P-4m2", "property": "a dopant's or impurity's charge states, levels and formation energy", "of": {"defect": "interstitial Mo"}, "series": ["Guests between the atoms in MgZnSe2 (P-4m2)", "Mo between the atoms in different crystals"], "results": {"r²SCAN+rVV10": {"method": {"name": "r²SCAN+rVV10 supercell at one k-point, searched from several starting structures in PBEsol, corrected for its size, and set against HSE06's band edges, with the energies of the states that are stable or nearly so from a larger supercell of 96 atoms", "program": "VASP 6.6.1 for the supercells and the alignment of the band edges, and our DFT code for the host's permittivities, gap in HSE06 and competing phases, with our own scripts for the search, the relaxations and the size correction", "known_error": "As it's run here, against 10 measured levels of interstitials (all in Si or Ge), this method was 0.08 eV off on average, or 7% of the gap (18% at worst), where guessing mid-gap is 27% off. Any that it didn't find in the gap (2) count as at its edge. That passed our mark. As it's run here, against 33 measured levels of 4d and 5d metals on a site (21 in Si or Ge), this method was 0.18 eV off on average, or 14% of the gap (35% at worst), and mostly too high, where guessing mid-gap is 26% off. Any that it didn't find in the gap (5) count as at its edge. That passed our mark. The tests of the method as it's run here weren't blind: the calculation, and our rules for which values count, were refined after results on those cases had been seen, though nothing was fitted to them. Formation energies were checked only for 8 interstitial 3d metals in Si, and were 0.43 eV (16%) from measured ones on average, and mostly too low.", "formation_energies": "They are VASP's, all lowered by 0.08 eV, which is our DFT code's difference from it on single points at a charge of +2, each with its own elements. That is because VASP's PAW files here are lighter."}, "values": {"host_band_gap_in_HSE06_eV": 2.94, "stable_charges": [3, 2, 1, 0, -1], "transition_levels": [{"charges": "+3/+2", "above_valence_band_eV": 0.84, "below_conduction_band_eV": 2.11}, {"charges": "+2/+1", "above_valence_band_eV": 1.54, "below_conduction_band_eV": 1.4}, {"charges": "+1/0", "above_valence_band_eV": 2.47, "below_conduction_band_eV": 0.47}, {"charges": "0/-1", "above_valence_band_eV": 2.74, "below_conduction_band_eV": 0.2}], "formation_energy_with_fermi_level_at_valence_band_top_eV": {"+4": 0.62, "+3": 0.01, "+2": 0.84, "+1": 2.38, "0": 4.85, "-1": 7.59, "-2": 11.36}, "formation_energy_with_fermi_level_in_mid_gap_eV": 3.79, "growth_for_these_energies": {"favours_the_defect": "most", "chemical_potentials_from_elements_at_0_K_eV": {"Mo": 0.0}, "in_equilibrium_with": ["elemental Mo"]}, "unpaired_electrons": {"+3": 3, "+2": 2, "+1": 1, "0": 0, "-1": 3}}, "bader_charges": {"method": "Bader's partition of r²SCAN+rVV10's density in our DFT code, on VASP's structures and spins, in units of e. They are usually much smaller than formal charges.", "by_the_cell's_charge": {"+3": {"guest": 1.14, "nearest_neighbours": [{"element": "Mg", "count": 2, "mean_charge": 1.65, "in_the_perfect_crystal": 1.64}, {"element": "Zn", "count": 2, "mean_charge": 0.84, "in_the_perfect_crystal": 0.85}, {"element": "Se", "count": 6, "mean_charge": -1.14, "in_the_perfect_crystal": -1.25}]}, "+2": {"guest": 0.86, "nearest_neighbours": [{"element": "Mg", "count": 2, "mean_charge": 1.65, "in_the_perfect_crystal": 1.64}, {"element": "Zn", "count": 2, "mean_charge": 0.8, "in_the_perfect_crystal": 0.85}, {"element": "Se", "count": 6, "mean_charge": -1.18, "in_the_perfect_crystal": -1.25}]}, "+1": {"guest": 0.63, "nearest_neighbours": [{"element": "Mg", "count": 2, "mean_charge": 1.65, "in_the_perfect_crystal": 1.65}, {"element": "Zn", "count": 2, "mean_charge": 0.75, "in_the_perfect_crystal": 0.85}, {"element": "Se", "count": 6, "mean_charge": -1.22, "in_the_perfect_crystal": -1.25}]}, "0": {"guest": 0.33, "nearest_neighbours": [{"element": "Mg", "count": 2, "mean_charge": 1.64, "in_the_perfect_crystal": 1.64}, {"element": "Zn", "count": 2, "mean_charge": 0.7, "in_the_perfect_crystal": 0.85}, {"element": "Se", "count": 6, "mean_charge": -1.24, "in_the_perfect_crystal": -1.25}]}, "−1": {"guest": 0.37, "nearest_neighbours": [{"element": "Mg", "count": 3, "mean_charge": 1.64, "in_the_perfect_crystal": 1.64}, {"element": "Zn", "count": 2, "mean_charge": 0.43, "in_the_perfect_crystal": 0.85}, {"element": "Se", "count": 3, "mean_charge": -1.26, "in_the_perfect_crystal": -1.25}]}}}, "second_code": {"method": "Our DFT code repeated the stable states in r²SCAN+rVV10 as single points on VASP's structures and spins, with its own PAW files and its own energies of the elements. It then searched each for a lower electronic state, with the spin free and the atoms held. The structures, the band edges, any change in a larger supercell and any hydrogen-like estimate are taken from the first calculation, so those aren't checked.", "levels_above_valence_band": {"(+3/+2)": {"VASP_eV": 0.84, "dft_eV": 0.85, "difference_as_percent_of_the_gap": 0.4}, "(+2/+1)": {"VASP_eV": 1.54, "dft_eV": 1.56, "difference_as_percent_of_the_gap": 0.6}, "(+1/0)": {"VASP_eV": 2.47, "dft_eV": 2.5, "difference_as_percent_of_the_gap": 1.0}, "(0/−1)": {"VASP_eV": 2.74, "dft_eV": 2.74, "difference_as_percent_of_the_gap": 0.1}}, "formation_energy_from_the_elements_in_mid_gap": {"VASP_eV": 3.86, "dft_eV": 3.78, "difference_as_percent": -2.0}, "search_by_charge": {"+3": "It found no state more than 0.05 eV lower.", "+2": "It found no state more than 0.05 eV lower.", "+1": "It found no state more than 0.05 eV lower.", "0": "It found no state more than 0.05 eV lower.", "−1": "It found no state more than 0.05 eV lower."}}, "g0w0": {"method": "Our DFT code ran G₀W₀ from r²SCAN, without spin–orbit coupling, on the host's own cell, with a k-mesh of 4×4×3, and on the defect's closed shells, with the supercell's 48 sites and one k-point. A closed shell's quasiparticle gives the level with the atoms held, and our own code corrects that for the cell's size, taking its charge as a point. VASP's energy of the relaxation that follows is added where an electron leaves, and subtracted where one arrives. A level that takes several electrons at once is the mean of its steps. These levels weren't converged in the cell's size or checked against measurements, and a d or f level can depend strongly on the functional from which G₀W₀ starts.", "host's_gap_eV": 3.52, "levels": {"(+1/0)": {"r²SCAN+rVV10's_level_as_percent_of_HSE06's_gap": 84, "G₀W₀'s_level_above_its_valence_band_eV": 2.88, "as_percent_of_its_gap": 82, "steps": [{"from_charge": 0, "to_charge": 1, "G₀W₀'s_level_with_the_atoms_held_eV": 2.6, "r²SCAN+rVV10's_relaxation_energy_eV": 0.28, "change_in_a_larger_supercell_eV": -0.01}]}}}}, "HSE06": {"method": {"name": "HSE06 supercell at one k-point, with the atoms relaxed from where r²SCAN+rVV10 left them after a search in PBEsol, and corrected for its size, with r²SCAN+rVV10's changes of energy in a larger supercell of 96 atoms", "program": "Our DFT code, after the semilocal runs in VASP 6.6.1, with our own scripts for the search, the relaxations and the size correction", "known_error": "As it's run here, against 9 measured levels of interstitials (all in Si or Ge), this method was 0.13 eV off on average, or 12% of the gap (28% at worst), where guessing mid-gap is 26% off. Any that it didn't find in the gap (2) count as at its edge. That missed our pass mark, since it lacked over a fifth of the levels. It gave no value for 1 more. As it's run here, against 33 measured levels of 4d and 5d metals on a site (21 in Si or Ge), this method was 0.12 eV off on average, or 10% of the gap (32% at worst), and mostly too high, where guessing mid-gap is 26% off. Any that it didn't find in the gap (6) count as at its edge. That passed our mark. The tests of the method as it's run here weren't blind: the calculation, and our rules for which values count, were refined after results on those cases had been seen, though nothing was fitted to them."}, "values": {"host_band_gap_eV": 2.94, "stable_charges": [3, 2, 1, 0, -1], "transition_levels": [{"charges": "+3/+2", "above_valence_band_eV": 0.81, "below_conduction_band_eV": 2.14}, {"charges": "+2/+1", "above_valence_band_eV": 1.61, "below_conduction_band_eV": 1.34}, {"charges": "+1/0", "above_valence_band_eV": 2.57, "below_conduction_band_eV": 0.38}, {"charges": "0/-1", "above_valence_band_eV": 2.92, "below_conduction_band_eV": 0.02}], "capture_of_a_carrier": {"charge_before": 1, "captures": "hole", "zero_phonon_line_eV": 1.61, "relaxation_energy_eV": 0.3, "mean_phonon_energy_meV": 29, "huang_rhys_factor": 10.2, "classical_barrier_to_nonradiative_capture_eV": 1.43, "emission_peak_if_radiative_eV": 1.31, "emission_width_at_300_K_eV": 0.31}}}, "DD-RSH-CAM": {"method": {"name": "DD-RSH-CAM supercell at one k-point, with the atoms relaxed from where r²SCAN+rVV10 left them after a search in PBEsol, and corrected for its size, with r²SCAN+rVV10's changes of energy in a larger supercell of 96 atoms", "program": "Our DFT code, after the semilocal runs in VASP 6.6.1, with our own scripts for the search, the relaxations and the size correction", "known_error": "As it's run here, against 9 measured levels of interstitials (all in Si or Ge), this method was 0.23 eV off on average, or 20% of the gap (54% at worst), and mostly too high, where guessing mid-gap is 26% off. Any that it didn't find in the gap (2) count as at its edge. That missed our pass mark, since it lacked over a fifth of the levels. It gave no value for 1 more. As it's run here, against 31 measured levels of 4d and 5d metals on a site (21 in Si or Ge), this method was 0.17 eV off on average, or 13% of the gap (32% at worst), and mostly too high, where guessing mid-gap is 25% off. Any that it didn't find in the gap (6) count as at its edge. That passed our mark. It gave no value for 2 more. The tests of the method as it's run here weren't blind: the calculation, and our rules for which values count, were refined after results on those cases had been seen, though nothing was fitted to them."}, "values": {"host_band_gap_eV": 3.75, "stable_charges": [3, 2, 1, 0, -1], "transition_levels": [{"charges": "+3/+2", "above_valence_band_eV": 1.27, "below_conduction_band_eV": 2.49}, {"charges": "+2/+1", "above_valence_band_eV": 2.11, "below_conduction_band_eV": 1.64}, {"charges": "+1/0", "above_valence_band_eV": 3.13, "below_conduction_band_eV": 0.63}, {"charges": "0/-1", "above_valence_band_eV": 3.42, "below_conduction_band_eV": 0.33}], "capture_of_a_carrier": {"charge_before": 1, "captures": "hole", "zero_phonon_line_eV": 2.11, "relaxation_energy_eV": 0.33, "mean_phonon_energy_meV": 29, "huang_rhys_factor": 11.6, "classical_barrier_to_nonradiative_capture_eV": 2.37, "emission_peak_if_radiative_eV": 1.78, "emission_width_at_300_K_eV": 0.32}}}}, "formation_energy_from_the_elements_in_mid_gap": {"about": "The guest comes from its element at 0 K, and any atom that it replaces returns to its own, so no compound limits their chemical potentials. The Fermi level is in the middle of HSE06's gap, and each method has its own lowest charge there. The elements have r²SCAN's structures and magnetic orders in each method, but for weak moments and moves worth under 0.05 eV, and any change that r²SCAN found in a larger supercell is added in each. Unless it's noted otherwise, the r²SCAN and rev-vdW-DF2 values are VASP's, shifted by our DFT code's difference from it on single points in r²SCAN. The HSE06 value comes from the same code and supercells as its levels, with no dispersion forces. The rev-vdW-DF2 value comes from single points in VASP on r²SCAN's structures and spins, at each charge within 0.5 eV of the lowest in r²SCAN. HSE06's and rev-vdW-DF2's formation energies haven't been checked against measurements. The charge in mid-gap is +2 in r²SCAN+rVV10, +2 in HSE06, +1 in rev-vdW-DF2. HSE06's value rests on elemental Mo, and a hybrid is poorly suited to a metal with partly filled d bands.", "r²SCAN+rVV10": {"program": "VASP, shifted towards our DFT code", "charge": 2, "energy_eV": 3.79}, "HSE06": {"program": "our DFT code", "charge": 2, "energy_eV": 3.51, "by_charge_with_fermi_level_at_valence_band_top_eV": {"+3": -0.24, "+2": 0.56, "+1": 2.17, "0": 4.74, "−1": 7.65}}, "rev-vdW-DF2": {"program": "VASP, shifted towards our DFT code", "charge": 1, "energy_eV": 3.95}, "agreement": {"on_the_sign": "they agree", "spread_eV": 0.44, "spread_as_percent_of_the_mean_size": 12}}, "explaining_quantities": {"about": "These are for the first supercell, and the charges that came out stable, except those whose energy is only an estimate. Each functional relaxes from the last one's structure, and stops once it's predicted to gain under 8 meV more (16 in r²SCAN, after its first step), so distances may be a few hundredths of an Å off its own minimum, or still the last one's. One k-point can split bonds that should be equal, by as much as 6% for a soft centre in a narrow gap, and so a splitting of that size doesn't show a real distortion. A guest's move off its site may be false too. Orbitals are Kohn–Sham ones at the supercell's one k-point, which misses the band edges, and count from that functional's own valence-band top with no correction for the cell's charge, so they aren't transition levels. The nearest atoms needn't all be bonded.", "host_band_edges_on_r²SCAN+rVV10's_structure_with_the_mean_potentials_aligned": {"r²SCAN+rVV10": {"valence_band_top_eV": 0.0, "conduction_band_bottom_eV": 2.42}, "HSE06": {"valence_band_top_eV": -0.35, "conduction_band_bottom_eV": 2.6}}, "host_static_permittivity_in_r²SCAN_principal_values": [7.8, 8.1, 8.1], "r²SCAN+rVV10": {"moments_and_shares": "within VASP's atomic spheres", "by_charge": {"+3": {"nearest_atoms_Å": {"Se": [2.71, 2.73, 2.73, 2.75, 2.75, 2.82], "Zn": [2.82, 2.84], "Mg": [2.93, 2.94]}, "largest_move_of_a_host_atom_Å": 0.43, "the_cell's_moment_μB": 3, "moment_on_the_guest_μB": 2.48, "highest_filled_orbital": {"eV": -0.26, "percent_on_the_guest": 28}, "lowest_empty_orbital": {"eV": 1.6, "percent_on_the_guest": 78}}, "+2": {"nearest_atoms_Å": {"Se": [2.64, 2.78, 2.79, 2.81, 2.82, 2.88], "Zn": [2.68, 2.72], "Mg": [2.93, 2.93]}, "largest_move_of_a_host_atom_Å": 0.36, "the_cell's_moment_μB": 2, "moment_on_the_guest_μB": 1.65, "highest_filled_orbital": {"eV": 1.18, "percent_on_the_guest": 75}, "lowest_empty_orbital": {"eV": 2.02, "percent_on_the_guest": 76}}, "+1": {"nearest_atoms_Å": {"Zn": [2.57, 2.64], "Se": [2.8, 2.8, 2.8, 2.81, 2.86, 2.9], "Mg": [2.91, 2.94]}, "largest_move_of_a_host_atom_Å": 0.38, "the_cell's_moment_μB": 1, "moment_on_the_guest_μB": 0.88, "highest_filled_orbital": {"eV": 1.65, "percent_on_the_guest": 74}, "lowest_empty_orbital": {"eV": 2.5, "percent_on_the_guest": 83}}, "0": {"nearest_atoms_Å": {"Zn": [2.56, 2.57], "Mg": [2.83, 2.84], "Se": [2.83, 2.84, 2.84, 2.86, 2.86, 2.93]}, "largest_move_of_a_host_atom_Å": 0.26, "the_cell's_moment_μB": 0, "highest_filled_orbital": {"eV": 2.13, "percent_on_the_guest": 84}, "lowest_empty_orbital": {"eV": 3.4, "percent_on_the_guest": 14}}, "-1": {"nearest_atoms_Å": {"Zn": [2.49, 2.63], "Se": [2.59, 2.59, 2.9, 3.05], "Mg": [2.97, 3.07]}, "largest_move_of_a_host_atom_Å": 1.86, "the_cell's_moment_μB": 3, "moment_on_the_guest_μB": 2.4, "highest_filled_orbital": {"eV": 1.57, "percent_on_the_guest": 52}, "lowest_empty_orbital": {"eV": 3.13, "percent_on_the_guest": 76}}}}, "HSE06": {"moments_and_shares": "Hirshfeld's and Voronoi's, in our DFT code", "by_charge": {"+3": {"nearest_atoms_Å": {"Se": [2.69, 2.7, 2.7, 2.71, 2.71, 2.77], "Zn": [2.84, 2.85], "Mg": [2.94, 2.94]}, "largest_move_of_a_host_atom_Å": 0.44, "the_cell's_moment_μB": 3, "moment_on_the_guest_μB": 2.45, "highest_filled_orbital": {"eV": -0.31, "percent_on_the_guest": 9}, "lowest_empty_orbital": {"eV": 2.31, "percent_on_the_guest": 57}}, "+2": {"nearest_atoms_Å": {"Se": [2.64, 2.75, 2.76, 2.77, 2.79, 2.83], "Zn": [2.7, 2.77], "Mg": [2.91, 2.92]}, "largest_move_of_a_host_atom_Å": 0.36, "the_cell's_moment_μB": 2, "moment_on_the_guest_μB": 1.63, "highest_filled_orbital": {"eV": 1.09, "percent_on_the_guest": 61}, "lowest_empty_orbital": {"eV": 2.83, "percent_on_the_guest": 56}}, "+1": {"nearest_atoms_Å": {"Zn": [2.6, 2.65], "Se": [2.76, 2.76, 2.77, 2.77, 2.82, 2.85], "Mg": [2.91, 2.94]}, "largest_move_of_a_host_atom_Å": 0.38, "the_cell's_moment_μB": 1, "moment_on_the_guest_μB": 0.85, "highest_filled_orbital": {"eV": 1.65, "percent_on_the_guest": 58}, "lowest_empty_orbital": {"eV": 3.38, "percent_on_the_guest": 59}}, "0": {"nearest_atoms_Å": {"Zn": [2.57, 2.58], "Se": [2.81, 2.82, 2.82, 2.83, 2.84, 2.91], "Mg": [2.81, 2.82]}, "largest_move_of_a_host_atom_Å": 0.25, "the_cell's_moment_μB": 0, "highest_filled_orbital": {"eV": 2.11, "percent_on_the_guest": 60}, "lowest_empty_orbital": {"eV": 3.98, "percent_on_the_guest": 5}}, "-1": {"nearest_atoms_Å": {"Zn": [2.52, 2.66], "Se": [2.54, 2.55, 2.89, 3.02], "Mg": [2.99, 3.08]}, "largest_move_of_a_host_atom_Å": 1.83, "the_cell's_moment_μB": 3, "moment_on_the_guest_μB": 2.44, "highest_filled_orbital": {"eV": 1.76, "percent_on_the_guest": 39}, "lowest_empty_orbital": {"eV": 3.81, "percent_on_the_guest": 8}}}}, "DD-RSH-CAM": {"moments_and_shares": "Hirshfeld's and Voronoi's, in our DFT code", "by_charge": {"+3": {"nearest_atoms_Å": {"Se": [2.69, 2.7, 2.7, 2.7, 2.71, 2.75], "Zn": [2.87, 2.88], "Mg": [2.94, 2.94]}, "largest_move_of_a_host_atom_Å": 0.44, "the_cell's_moment_μB": 3, "moment_on_the_guest_μB": 2.54, "highest_filled_orbital": {"eV": -0.35, "percent_on_the_guest": 2}, "lowest_empty_orbital": {"eV": 3.2, "percent_on_the_guest": 54}}, "+2": {"nearest_atoms_Å": {"Se": [2.66, 2.74, 2.75, 2.77, 2.78, 2.8], "Zn": [2.74, 2.8], "Mg": [2.89, 2.91]}, "largest_move_of_a_host_atom_Å": 0.36, "the_cell's_moment_μB": 2, "moment_on_the_guest_μB": 1.67, "highest_filled_orbital": {"eV": 1.07, "percent_on_the_guest": 63}, "lowest_empty_orbital": {"eV": 3.75, "percent_on_the_guest": 53}}, "+1": {"nearest_atoms_Å": {"Zn": [2.63, 2.66], "Se": [2.77, 2.78, 2.78, 2.79, 2.81, 2.83], "Mg": [2.87, 2.89]}, "largest_move_of_a_host_atom_Å": 0.35, "the_cell's_moment_μB": 1, "moment_on_the_guest_μB": 0.87, "highest_filled_orbital": {"eV": 1.65, "percent_on_the_guest": 60}, "lowest_empty_orbital": {"eV": 4.34, "percent_on_the_guest": 54}}, "0": {"nearest_atoms_Å": {"Zn": [2.59, 2.59], "Mg": [2.79, 2.8], "Se": [2.81, 2.81, 2.82, 2.82, 2.83, 2.89]}, "largest_move_of_a_host_atom_Å": 0.24, "the_cell's_moment_μB": 0, "highest_filled_orbital": {"eV": 2.21, "percent_on_the_guest": 58}, "lowest_empty_orbital": {"eV": 4.79, "percent_on_the_guest": 4}}, "-1": {"nearest_atoms_Å": {"Zn": [2.52, 2.69], "Se": [2.56, 2.56, 2.9, 3.01], "Mg": [2.99, 3.08]}, "largest_move_of_a_host_atom_Å": 1.81, "the_cell's_moment_μB": 3, "moment_on_the_guest_μB": 2.61, "highest_filled_orbital": {"eV": 2.1, "percent_on_the_guest": 39}, "lowest_empty_orbital": {"eV": 4.63, "percent_on_the_guest": 8}}}}}, "structure": {"host": {"relaxed_in": "r²SCAN+rVV10", "relaxed_by": "our DFT code", "cell": {"a": 4.081, "c": 5.816}, "sites": [["Mg", "1a", 0, 0, 0], ["Zn", "1c", 0.5, 0.5, 0.5], ["Se", "2g", 0, 0.5, 0.2628]], "starting_structure": "an ordered model of a disordered alloy, made by putting other elements into a structure from the Materials Project or the Crystallography Open Database and relaxing it with the learned potential PET-OMat"}, "defect_in_r²SCAN+rVV10": {"supercell_vectors_Å": [[-4.081, -8.161, -5.816], [4.081, -8.161, 5.816], [-8.161, 4.081, 5.816]], "the_16_nearest_atoms_from_the_guest_by_charge_Å": {"+3": [["Se", -0.01, 0.03, -2.71], ["Se", -1.91, 1.95, 0.01], ["Se", -1.91, -1.95, 0.02], ["Se", 1.93, -1.95, -0.07], ["Se", 1.91, 1.98, -0.04], ["Se", 0.0, -0.02, 2.82], ["Zn", -2.33, 0.0, -1.59], ["Zn", 2.33, 0.05, -1.62], ["Mg", 0.02, 2.34, 1.77], ["Mg", 0.06, -2.37, 1.73], ["Zn", -1.96, -4.1, -1.39], ["Zn", -1.98, 4.08, -1.45], ["Mg", 4.05, 2.01, 1.5], ["Mg", -0.02, -2.06, -4.31], ["Mg", -4.08, 2.0, 1.48], ["Mg", 4.09, -2.0, 1.45]], "+2": [["Se", -0.04, -0.03, 2.64], ["Zn", 0.01, 2.29, 1.4], ["Zn", 0.02, -2.32, 1.42], ["Se", -2.02, 1.91, -0.09], ["Se", -2.01, -1.94, -0.05], ["Se", 2.02, -1.95, -0.06], ["Se", 2.03, 1.95, -0.08], ["Se", 0.01, 0.0, -2.88], ["Mg", 2.35, 0.0, -1.74], ["Mg", -2.33, -0.03, -1.77], ["Mg", 2.06, 0.02, 4.19], ["Zn", -4.11, 1.94, 1.31], ["Mg", -2.1, -0.04, 4.26], ["Zn", 4.13, -1.99, 1.34], ["Mg", -1.99, -4.05, -1.57], ["Zn", 4.14, 1.99, 1.34]], "+1": [["Zn", -2.16, 0.02, -1.4], ["Zn", 2.19, -0.04, -1.46], ["Se", -1.9, -2.05, 0.18], ["Se", 0.05, 0.02, -2.8], ["Se", -1.89, 2.06, 0.17], ["Se", 1.94, 2.03, 0.07], ["Se", 1.97, -2.07, 0.04], ["Se", 0.03, -0.01, 2.9], ["Mg", 0.09, -2.32, 1.75], ["Mg", 0.05, 2.32, 1.79], ["Zn", -1.92, -4.08, -1.23], ["Zn", -1.94, 4.06, -1.29], ["Mg", 0.0, -2.07, -4.24], ["Zn", 1.98, 4.1, -1.35], ["Mg", 4.04, 2.0, 1.56], ["Zn", 2.0, -4.12, -1.38]], "0": [["Zn", -0.02, 2.12, 1.43], ["Zn", 0.02, -2.13, 1.44], ["Mg", 2.26, 0.01, -1.7], ["Se", -0.04, -0.02, 2.83], ["Mg", -2.25, -0.03, -1.73], ["Se", -2.08, 1.92, -0.13], ["Se", -2.06, -1.95, -0.09], ["Se", 2.1, -1.94, -0.08], ["Se", 2.07, 1.97, -0.09], ["Se", 0.01, 0.01, -2.93], ["Mg", 2.04, 0.03, 4.23], ["Zn", -4.08, 1.97, 1.29], ["Zn", -4.08, -1.98, 1.32], ["Zn", 4.08, 2.01, 1.32], ["Zn", 4.09, -1.97, 1.37], ["Mg", -2.03, -4.01, -1.58]], "-1": [["Zn", -0.04, 0.33, 2.47], ["Se", -2.53, 0.21, 0.5], ["Se", 2.53, 0.19, 0.54], ["Zn", -0.03, -2.24, 1.38], ["Se", -0.06, -1.84, -2.24], ["Mg", 2.08, -1.99, -0.72], ["Se", -0.06, 2.18, -2.13], ["Mg", -2.22, -1.97, -0.78], ["Mg", 2.1, 2.31, -0.74], ["Mg", -2.31, 2.31, -0.87], ["Zn", -0.05, 0.18, -3.63], ["Se", -0.07, -1.76, 3.84], ["Se", -2.05, -3.8, 0.93], ["Se", 1.99, -3.88, 0.96], ["Se", -0.05, 2.38, 3.79], ["Zn", 4.13, 0.21, 2.37]]}}}, "notes": {"on all the methods": ["Charges from +6 to −2 were calculated, in a supercell of 48 atoms whose images lie 10.8 Å apart. There, at one mean-value k-point, away from Γ, VASP relaxed 195 defect structures with PBEsol, and then, with r²SCAN+rVV10, the best at each charge that the defect held. A relaxation stops, often at its first step in the second functional, once it is predicted to gain under 4 meV more in the first or 8 meV in the second (16 after its first step), and that gain is counted. One that runs out of steps may have up to 50 meV left. The size correction (after Kumagai and Oba) uses a static permittivity of 7.8 to 8.1 by axis. Of the structures in PBEsol, 112 began from random places, at charges of +3, +2, +1, 0 and −1. An earlier best structure at each such charge was also relaxed further in PBEsol, towards a tolerance of 0.2 meV. Where PBEsol left other forms near the best there, the lowest few were relaxed in r²SCAN+rVV10 too. Last, seven in PBEsol began from the best structure of a nearby charge. That stage, with its finds carried to nearby charges, lowered the first supercell's own state by 0.06 eV at +3, 0.07 eV at +1, 0.49 eV at −1 and 0.31 eV at −2.", "Only its likeliest places and some random ones were calculated, so a lower one may have been missed.", "A guest that takes a host atom's site, and leaves that atom between the others, can count as this defect too, but the search often misses such forms. The values aren't compared with those of the two as separate defects, which may cost less.", "Only the nearest neighbours are listed, so longer bonds may be left out.", "Every value leaves out spin–orbit coupling, which in r²SCAN+rVV10 narrows the host's gap by 0.12 eV (5%).", "The host was relaxed with its symmetry kept. On a coarser k-mesh that both codes took, VASP's gap with the supercell's PAW files differs from our DFT code's in HSE06 by −0.015 eV (−0.5%), and in DD-RSH-CAM by −0.023 eV (−0.6%).", "DD-RSH-CAM's share of exact exchange comes from the electronic permittivity in r²SCAN, and wasn't made self-consistent. Fitted to the screening in the random-phase approximation on r²SCAN's bands, its inverse range is 1.19 Å⁻¹.", "The search can still miss a lower structure. In 91 settled defects of a random sample, twelve further random starting structures at each charge that they held lowered the least energy at some Fermi level by over 0.1 eV in 11, in r²SCAN's first supercell. The median of those falls was 0.4 eV (17% of the gap), and the largest 1.9 eV. Counting unstable charges too, 27 of 424 states fell by over 0.1 eV. This record's search had one more round than was tested there, and how often that still misses a structure wasn't measured.", "At a charge of +3, +1, −1 and −2, the search's last stage replaced its earlier state, for a gain of under 0.5 eV. That earlier state could still be the lower in a larger supercell or a hybrid.", "To scale any error here, 0.1 eV is 3.4% of this crystal's gap in HSE06. The tests and other runs of ours that the methods' notes cite mostly used earlier builds of the programs."], "on r²SCAN+rVV10": ["Aligned by the mean electrostatic potential, HSE06's valence-band top lies 0.35 eV below r²SCAN+rVV10's, and its conduction-band bottom 0.18 eV above r²SCAN+rVV10's, whose gap is 2.42 eV with the supercell's settings. Unless it is said below, a deep level stays put while those edges move, so its depth changes by that edge's shift.", "With r²SCAN+rVV10, VASP also relaxed the states that are stable or nearly so in a larger supercell, of 96 atoms whose images lie 14.2 Å apart, and corrected them likewise. That changed their energies by +0.07 eV at +3, +0.08 eV at +2, +0.08 eV at +1, +0.07 eV at 0 and +0.03 eV at −1. The results include those changes, while the structures and the relaxation that follows a capture are the first cell's. Any other charge takes the change of the nearest one that was repeated. Counting from the valence-band top, the first cell alone gave (+3/+2) at 0.82 eV; (+2/+1) at 1.55 eV; (+1/0) at 2.48 eV; (0/−1) at 2.78 eV.", "At a charge of +3, with three unpaired electrons and 95% of the atoms' spin on one Mo, it has 6 Se at 2.71 to 2.82 Å, 2 Zn at 2.83 Å and 2 Mg at 2.93 Å. At a charge of +2, with two unpaired electrons and 94% of the atoms' spin on one Mo, it has 6 Se at 2.64 to 2.88 Å, 2 Zn at 2.68 to 2.72 Å and 2 Mg at 2.93 Å. At a charge of +1, with one unpaired electron and 93% of the atoms' spin on one Mo, it has 2 Zn at 2.57 to 2.64 Å, 6 Se at 2.80 to 2.90 Å and 2 Mg at 2.92 Å. At a charge of 0, it has 2 Zn at 2.56 Å, 2 Mg at 2.83 Å and 6 Se at 2.83 to 2.93 Å. At a charge of −1, with three unpaired electrons and 90% of the atoms' spin on one Mo, it has 2 Zn at 2.49 to 2.63 Å, 3 Se at 2.59 to 2.90 Å and 3 Mg at 2.97 to 3.21 Å, and one Zn atom has moved 1.9 Å towards it.", "Of that relaxation, 0.11 eV is the correction for the cell's size, mostly for the ions' polarisation beyond it. The motion and its forces are only those within the cell. By the forces that set off that motion, the phonons' mean energy is 27 meV, and so the Huang–Rhys factor is 12. That makes the band 0.22 eV wide at half its height in the cold, and 0.31 eV at 300 K. The two states' parabolas cross 1.2 eV up, which is the classical barrier to capture without light. Any error in HSE06's gap passes into these energies. Stiff modes rule the phonons' mean energy, so the Huang–Rhys factor is a lower bound. This isn't the light of a transition within Mo's own d or f shells, which wasn't calculated. In our tests of an earlier version of this method in GaN, emission peaks were 0.15 to 0.9 eV too low, or 4 to 26% of its gap.", "At a charge of +6 at least one starting structure didn't settle, or moved atoms too far out for this cell, and is left out. Where Mo has a partly filled d or f shell, its levels are less sure, since r²SCAN misplaces such a shell.", "With the Fermi level at the valence-band top, the formation energy is 3.35 eV at a charge of +6 and 1.71 eV at +5. By these runs those charges are never stable, and in a larger cell the defect may not keep them.", "The size correction reaches 3.8 eV in the first supercell, so the energy at a charge of +4 and +3 is less sure. HSE06 often makes so wide a gap too narrow, by a few tenths of an eV or, in the widest, by over 2 eV, so levels may lie further from one edge or both than is given, and one just inside the true gap may be missed. The edges' error also passes into the formation energies of charged states, and of those with a shallow or localised carrier.", "The chemical potentials rest on energies at 0 K in r²SCAN+rVV10, by our DFT code, of the elements, the host and any competing phases, each relaxed within its symmetry and searched for lower magnetic states in small cells. Those phases were picked from lists of known and predicted crystals by earlier calculations and learned potentials' estimates, so one may have been missed. Unmeasured cells that seem to be only the host with a little of the guest weren't counted."], "on HSE06": ["Our DFT code then relaxed the perfect cell and eleven of the defect's structures in HSE06, on the same lattice but without dispersion forces. The perfect cell's atoms moved by up to 0.01 Å, which gained 0.00 eV, and the defect's structures were given the same moves beforehand. The valence-band top and the gap of 2.94 eV are HSE06's by our DFT code for the crystal's own cell, whose atoms were relaxed likewise, but on a k-mesh and with its symmetry kept. That hardly changed the gap.", "At each structure's end our DFT code searched for a lower electronic state, with the net spin free. The atoms were held in that search, so it can miss a state that is lower only once they have moved. For the states that count it found none more than 0.03 eV lower.", "With r²SCAN+rVV10, VASP also relaxed the states that are stable or nearly so in a larger supercell, of 96 atoms whose images lie 14.2 Å apart, and corrected them likewise. That changed their energies by +0.07 eV at +3, +0.08 eV at +2, +0.08 eV at +1, +0.07 eV at 0 and +0.03 eV at −1. HSE06 wasn't run in that cell, and its energies at those charges are given the same changes. Any other charge takes the change of the nearest one that was repeated.", "As the Fermi level rises through the gap, the defect's charge goes from +3 to +2, then +1, then 0, then −1. (+3/+2) lies 0.81 eV above the valence-band top and 2.14 eV below the conduction-band bottom. (+2/+1) lies 1.61 eV above the valence-band top and 1.34 eV below the conduction-band bottom. (+1/0) lies 2.57 eV above the valence-band top and 0.38 eV below the conduction-band bottom. (0/−1) lies 2.92 eV above the valence-band top and 0.02 eV below the conduction-band bottom.", "At a charge of +3, with three unpaired electrons and 82% of the atoms' spin on one Mo, it has 6 Se at 2.69 to 2.77 Å, 2 Zn at 2.85 Å and 2 Mg at 2.94 Å. At a charge of +2, with two unpaired electrons and 81% of the atoms' spin on one Mo, it has 6 Se at 2.64 to 2.83 Å, 2 Zn at 2.70 to 2.77 Å and 2 Mg at 2.91 Å. At a charge of +1, with one unpaired electron and 85% of the atoms' spin on one Mo, it has 2 Zn at 2.60 to 2.65 Å, 6 Se at 2.76 to 2.85 Å and 2 Mg at 2.91 to 2.94 Å. At a charge of 0, it has 2 Zn at 2.57 Å, 2 Mg at 2.82 Å and 6 Se at 2.81 to 2.91 Å. At a charge of −1, with three unpaired electrons and 77% of the atoms' spin on one Mo, it has 2 Zn at 2.52 to 2.66 Å, 4 Se at 2.54 to 3.02 Å and 3 Mg at 2.99 to 3.20 Å, and one Zn atom has moved 1.8 Å towards it.", "The defect's own relaxation in HSE06 gained 0.05 eV at +6, 0.04 eV at +5, 0.03 eV at +4, 0.04 eV at +3, 0.03 eV at +2, 0.02 eV at +1, 0.01 eV at 0, 0.01 eV at −1 and 0.01 eV at −2.", "At a charge of +1 the defect can capture a hole from the valence-band top, which frees 1.61 eV. The atoms then move, by 2.9 amu^½ Å in mass-weighted distance, and give 0.30 eV to phonons, so the emission peaks at 1.31 eV. Of that relaxation, 0.12 eV is the correction for the cell's size, mostly for the ions' polarisation beyond it. The motion and its forces are only those within the cell. By the forces that set off that motion, the phonons' mean energy is 29 meV, and so the Huang–Rhys factor is 10. That makes the band 0.22 eV wide at half its height in the cold, and 0.31 eV at 300 K. The two states' parabolas cross 1.4 eV up, which is the classical barrier to capture without light. Any error in HSE06's gap passes into these energies. Stiff modes rule the phonons' mean energy, so the Huang–Rhys factor is a lower bound. This isn't the light of a transition within Mo's own d or f shells, which wasn't calculated. This hybrid's light, as it's calculated here, wasn't checked against measurement.", "At a charge of +6 at least one starting structure didn't settle, or moved atoms too far out for this cell, and is left out. Where Mo has a partly filled d or f shell, its levels are less sure, since its starting structures and spins come from semilocal functionals, and a hybrid too can misplace such a shell.", "The level (0/−1) lies so near the conduction-band bottom that the charge −1 may not be stable. HSE06 often makes so wide a gap too narrow, by a few tenths of an eV or, in the widest, by over 2 eV, so levels may lie further from one edge or both than is given, and one just inside the true gap may be missed."], "on DD-RSH-CAM": ["Our DFT code then relaxed the perfect cell and eleven of the defect's structures in DD-RSH-CAM, on the same lattice but without dispersion forces. The perfect cell's atoms moved by up to 0.02 Å, which gained 0.04 eV, and the defect's structures were given the same moves beforehand. The valence-band top and the gap of 3.75 eV are DD-RSH-CAM's by our DFT code for the crystal's own cell, whose atoms were relaxed likewise, but on a k-mesh and with its symmetry kept. That widened the gap by 0.01 eV. DD-RSH-CAM's share of exact exchange falls from 100% at short range to 19% at long range, which is the inverse of the crystal's electronic permittivity, and is half way between at 0.4 Å.", "At each structure's end our DFT code searched for a lower electronic state, with the net spin free. The atoms were held in that search, so it can miss a state that is lower only once they have moved. For the states that count it found none more than 0.03 eV lower.", "With r²SCAN+rVV10, VASP also relaxed the states that are stable or nearly so in a larger supercell, of 96 atoms whose images lie 14.2 Å apart, and corrected them likewise. That changed their energies by +0.07 eV at +3, +0.08 eV at +2, +0.08 eV at +1, +0.07 eV at 0 and +0.03 eV at −1. DD-RSH-CAM wasn't run in that cell, and its energies at those charges are given the same changes. Any other charge takes the change of the nearest one that was repeated.", "As the Fermi level rises through the gap, the defect's charge goes from +3 to +2, then +1, then 0, then −1. (+3/+2) lies 1.27 eV above the valence-band top and 2.49 eV below the conduction-band bottom. (+2/+1) lies 2.11 eV above the valence-band top and 1.64 eV below the conduction-band bottom. (+1/0) lies 3.13 eV above the valence-band top and 0.63 eV below the conduction-band bottom. (0/−1) lies 3.42 eV above the valence-band top and 0.33 eV below the conduction-band bottom.", "That puts (+3/+2) 2.11 eV, (+2/+1) 1.40 eV, (+1/0) 0.47 eV and (0/−1) 0.20 eV below HSE06's conduction-band bottom.", "At a charge of +3, with three unpaired electrons and 85% of the atoms' spin on one Mo, it has 6 Se at 2.69 to 2.75 Å, 2 Zn at 2.88 Å and 2 Mg at 2.94 Å. At a charge of +2, with two unpaired electrons and 83% of the atoms' spin on one Mo, it has 6 Se at 2.66 to 2.80 Å, 2 Zn at 2.74 to 2.80 Å and 2 Mg at 2.90 Å. At a charge of +1, with one unpaired electron and 86% of the atoms' spin on one Mo, it has 2 Zn at 2.63 to 2.66 Å, 6 Se at 2.77 to 2.83 Å and 2 Mg at 2.88 Å. At a charge of 0, it has 2 Zn at 2.59 Å, 2 Mg at 2.79 Å and 6 Se at 2.81 to 2.89 Å. At a charge of −1, with three unpaired electrons and 79% of the atoms' spin on one Mo, it has 2 Zn at 2.52 to 2.69 Å, 4 Se at 2.56 to 3.01 Å and 3 Mg at 2.99 to 3.21 Å, and one Zn atom has moved 1.8 Å towards it.", "The defect's own relaxation in DD-RSH-CAM gained 0.09 eV at +6, 0.06 eV at +5, 0.04 eV at +4, 0.06 eV at +3, 0.06 eV at +2, 0.05 eV at +1, 0.03 eV at 0, 0.03 eV at −1 and 0.03 eV at −2.", "At a charge of +1 the defect can capture a hole from the valence-band top, which frees 2.11 eV. The atoms then move, by 3.0 amu^½ Å in mass-weighted distance, and give 0.33 eV to phonons, so the emission peaks at 1.78 eV. Of that relaxation, 0.12 eV is the correction for the cell's size, mostly for the ions' polarisation beyond it. The motion and its forces are only those within the cell. By the forces that set off that motion, the phonons' mean energy is 29 meV, and so the Huang–Rhys factor is 12. That makes the band 0.23 eV wide at half its height in the cold, and 0.32 eV at 300 K. The two states' parabolas cross 2.4 eV up, which is the classical barrier to capture without light. Any error in DD-RSH-CAM's gap passes into these energies. Stiff modes rule the phonons' mean energy, so the Huang–Rhys factor is a lower bound. This isn't the light of a transition within Mo's own d or f shells, which wasn't calculated. This hybrid's light, as it's calculated here, wasn't checked against measurement.", "At a charge of +6 at least one starting structure didn't settle, or moved atoms too far out for this cell, and is left out. Where Mo has a partly filled d or f shell, its levels are less sure, since its starting structures and spins come from semilocal functionals, and a hybrid too can misplace such a shell."]}, "run_times": ["HSE06 single point, with a search for lower states, in our DFT code, 2 runs (48 to 49 atoms): 129 to 694 s each on 8 vCPUs (AMD EPYC).", "HSE06 relaxation, with a search for lower states, in our DFT code, 13 runs (48 to 49 atoms): 86 to 1,912 s each on 8 vCPUs (AMD EPYC, Intel Xeon).", "HSE06 band edges of the host in our DFT code (4 atoms): 5 s on 16 vCPUs (AMD EPYC).", "HSE06 relaxation of the host's own cell in our DFT code (4 atoms): 27 s on 8 vCPUs (Intel Xeon).", "HSE06 band edges of the host in our DFT code (4 atoms): 19 s on 8 vCPUs (Intel Xeon).", "DD-RSH-CAM single point, with a search for lower states, in our DFT code, 2 runs (48 to 49 atoms): 221 to 810 s each on 8 vCPUs (AMD EPYC).", "DD-RSH-CAM relaxation, with a search for lower states, in our DFT code, 13 runs (48 to 49 atoms): 173 to 2,717 s each on 8 vCPUs (AMD EPYC, Intel Xeon).", "DD-RSH-CAM band edges of the host in our DFT code (4 atoms): 6 s on 16 vCPUs (AMD EPYC).", "DD-RSH-CAM relaxation of the host's own cell in our DFT code (4 atoms): 16 s on 8 vCPUs (Intel Xeon).", "DD-RSH-CAM band edges of the host in our DFT code (4 atoms): 14 s on 8 vCPUs (Intel Xeon).", "HSE06 single point of a reference in our DFT code (1 atoms): 11 s on 8 vCPUs (AMD EPYC).", "r²SCAN+rVV10 single point, with a search for lower states, in our DFT code, 6 runs (48 to 49 atoms): 41 to 161 s each on 8 vCPUs (AMD EPYC, Intel Xeon).", "r²SCAN+rVV10 single point of a reference in our DFT code (1 atoms): 4 s on 8 vCPUs (AMD EPYC).", "G₀W₀ of the host in our DFT code (4 atoms): 22 s on 16 vCPUs (Intel Xeon).", "G₀W₀ of a doped supercell in our DFT code (49 atoms): 39 s on 16 vCPUs (AMD EPYC)."]}